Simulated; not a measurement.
{"formula": "NiHg4", "space_group": "Im-3m", "property": "surface energy and work function", "of": {"face": "(2 1 1)", "terminations": ["2 Hg, with NiHg2 at 1.24 Å beneath it as cut", "NiHg2, with 2 Hg at 1.24 Å beneath it as cut"]}, "method": {"name": "r²SCAN on a slab", "program": "dft", "known_error": "In our r²SCAN tests, work functions were 0.2 eV too low on average and up to 0.7 (37 faces of 16 crystals), and five elements' mean surface energies within 21% of measurement; compounds' are untested."}, "notes": ["The slab has no spin, so any moment that Ni would take up at the face is left out.", "The surface stress is rough: in our test on one face of a metal, it went from 0.8 to 1.9 N/m with the mesh and the thickness.", "The cut breaks 17.7 Hg–Hg (3.04 Å) and 8.9 Ni–Hg (2.63 Å) bonds per nm², for the two new faces together.", "The slab's two sides differ, so its energy and stress are their means, and any pair of numbers is in the order of the terminations.", "The slab is bare and stoichiometric. A learned potential (PET-OMat) chose its cut and starting positions, from which r²SCAN relaxed it, with its middle held. A reconstruction may have been missed, and no other thickness was tried.", "The values leave out spin–orbit coupling."], "structure": {"cell": {"a": 6.075}, "sites": [["Ni", "2a", 0, 0, 0], ["Hg", "8c", 0.25, 0.25, 0.25]], "relaxed_in": "r²SCAN", "starting_structure": "a calculated one from the Materials Project", "slab": {"atoms": 30, "thickness_A": 14.9, "surface_cell": {"a": 5.26, "b": 8.59, "gamma": 90.0}}}, "values": {"mean_surface_energy_J_per_m2": 0.77, "work_function_eV": [4.14, 4.29], "mean_tensile_surface_stress_averaged_over_directions_N_per_m": 0.5, "outer_atoms_move_out_from_slab_middle_A": [{"Hg": 0.01}, {"Ni": -0.18, "Hg": 0.06}]}, "ground_state": {"method": "r²SCAN", "program": "dft", "energy_above_hull_meV_per_atom": 0, "magnetic_order": "none"}, "notes_on_the_results": {"notes": ["Another cut of this face gives 0.76 J/m²."]}, "run_times": {"this_property": ["The learned potential PET-OMat, first guess at the structure, which DFT may not use (5 atoms): 8 s on 4 vCPUs (AMD EPYC).", "The learned potential PET-OMat, screening and relaxations of candidate slabs, 3 runs (at most 112 atoms): from 34 s (1 face) to 2.5 min (7 faces) on 16 vCPUs, summing to 3.8 min.", "r²SCAN relaxation in a fixed cell, 4 runs (cell with vacuum): from 35 s (20 atoms, 49 k-points, 5 steps) to 91 s (30 atoms, 35 k-points, 6 steps) on 16 vCPUs (AMD EPYC), summing to 4.4 min.", "r²SCAN single point, 5 runs: from 40 s (20 atoms, 121 k-points, cell with vacuum) to 79 s (30 atoms, 77 k-points, cell with vacuum) on 16 vCPUs (AMD EPYC), summing to 4.7 min.", "r²SCAN single point, 2 runs (5 atoms): 48 s (1,782 k-points) and 52 s (1,936 k-points) on 4 vCPUs (AMD EPYC).", "Together these used 3.6 vCPU-hours.", "These runs were for 4 cuts of its faces together."]}}